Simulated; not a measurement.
{"material": "amorphous SiO₂/largely crystalline HfO₂ with an oxide layer of 50% Ge and 50% La", "family": "dipole layers between amorphous silica and largely crystalline hafnia", "design": {"dopant": "Ge", "codopant": "La", "share": 50}, "added_cations_1e14_per_cm2": {"Ge": 3.63, "La": 3.63}, "method": "Learned potentials made this structure. NEP89 quenched the two films, and PET-MAD relaxed them, and then, with every mass set to 25 u, melted the middle of the stack at 5000 K, held it at 3200 K for 4.5 ps, cooled it to 1400 K in 9 ps and then to 100 K, and relaxed it. r²SCAN at 500 eV (PAW, Γ point, dipole correction) then relaxed it for up to 12 steps, towards 0.12 eV/Å. Atoms tagged 0 stayed where the potentials put them, and those tagged 2 moved as one body. The undoped stacks' and crystalline oxides' values were calculated beforehand in the DFT code, with the same PAW files. A threshold shift is the vacuum step of a blank, which is the same stack with a layer of HfO₂, less this stack's.", "check_against_measurements": "This method missed its check: for six elements, differences between mean shifts were 0.32 V off, where 0.25 was allowed and predicting no change gives 0.44. That supports a large change's direction, and not its size. The other quantities are unchecked. No measured shift was compared for Ge.", "limits": "There is no silicon channel, gate metal or fixed charge, and the layer was put at the interface by hand. The potentials have no explicit long-range electrostatics. PET-MAD's energies favour large dipoles more than r²SCAN's do, so it probably exaggerates differences between layers. The slab's free faces can set its gap. The melt's height is fixed by an assumed volume for each oxide, which the added thickness mostly repeats.", "note": "This is one small glass. Its step scatters from glass to glass by 0.6 to 1.2 V, depending on the layer, so only the mean of many is a prediction. A state's shares are as the DFT code divides it among the atoms, and another division would give other shares.", "zero_of_the_shifts": "The blank only adds HfO₂ to HfO₂, which should shift nothing, yet its vacuum step lies 0.26 ± 0.05 V from that of the stack with no layer, for an unknown cause. So the zero of these shifts is unsure by about that much, and those from the blank were mostly more negative than the measured ones.", "threshold_shift_of_all_cells_V": {"mean": -0.325, "standard_error": 0.071, "cells": 128, "mean_from_the_stack_with_no_layer": -0.06}, "r2SCAN": {"vacuum_step_hafnia_less_silica_eV": -1.213, "slab_gap_eV": 3.976, "highest_filled_state_shares": {"O": 0.93, "Si": 0.0, "Hf": 0.07, "Ge": 0.0, "La": 0.01}, "lowest_empty_state_shares": {"O": 0.4, "Si": 0.0, "Hf": 0.59, "Ge": 0.01, "La": 0.0}, "threshold_shift_V": -0.053, "largest_force_left_eV_per_angstrom": 0.083, "dopants": {"Ge": {"effective_coordination_number": 3.92, "oxygen_bond_angstrom": 1.761, "share_of_its_oxygens_on_Si": 0.25, "share_of_its_oxygens_on_Hf": 0.69}, "La": {"effective_coordination_number": 6.9, "oxygen_bond_angstrom": 2.502, "share_of_its_oxygens_on_Si": 0.3, "share_of_its_oxygens_on_Hf": 0.74}}, "Si_O_Si_bridges": 43, "oxygens_on_one_Si": 10, "O_O_bonds": 0}, "structure_from_the_learned_potentials": {"cell_angstrom": [10.5, 10.5, 29.0], "elements": "O O Si O O O O O O Si Si O Si Si Si O O O Si O O O Si O O O Si Si O O Si O O O Si O Si O O Si O O O O O Si O Si O Si Si O O Si Si Si O O O O O Si O O O O Si Si O O O O Hf O O Hf Hf O O Hf O O O Hf O O O O O O O O O Hf O O O Hf Hf O O Hf O Hf O O Hf O Hf O Hf O O O Hf O Hf Hf O O O O O Hf Hf O Hf Hf Hf Hf O O O O O O Hf O O O O Hf O O Ge O O O O O O O La La La O La O O O Ge O O Ge Ge O", "tags": "0111101110000010111110111110000101101110001000100110001101101110110101012112212111112221121122221122211112222121211112222211211211111122112222221111111111111111111111", "positions_angstrom": [[4.499, 5.243, 7.911], [0.857, 10.098, 13.798], [7.703, 2.141, 12.891], [7.45, 0.762, 13.706], [6.017, 6.69, 12.806], [5.368, 9.921, 7.741], [9.766, 8.486, 11.719], [8.9, 0.147, 10.49], [0.025, 6.626, 9.934], [0.792, 3.009, 8.562], [7.914, 2.068, 6.287], [8.447, 5.785, 8.42], [2.76, 0.124, 5.547], [0.438, 2.083, 5.777], [8.87, 6.572, 9.758], [2.792, 8.955, 5.133], [2.113, 1.68, 13.848], [8.542, 8.171, 9.419], [0.458, 7.42, 11.278], [8.283, 6.123, 11.188], [2.956, 10.318, 12.039], [0.823, 3.657, 5.392], [5.907, 7.532, 11.41], [5.912, 1.238, 9.727], [7.068, 8.724, 11.416], [9.066, 2.225, 12.055], [1.684, 0.539, 12.691], [3.788, 9.513, 7.934], [1.086, 4.467, 7.843], [6.609, 2.054, 5.282], [2.963, 7.455, 5.964], [5.692, 6.606, 10.047], [4.731, 3.863, 5.657], [7.825, 3.41, 13.975], [4.936, 5.263, 9.492], [4.02, 1.155, 5.128], [2.821, 3.661, 10.712], [1.879, 8.13, 11.1], [5.293, 1.082, 15.344], [8.201, 5.135, 6.963], [9.337, 1.757, 5.534], [6.716, 5.608, 6.394], [0.752, 1.012, 11.462], [8.079, 3.522, 6.991], [2.84, 0.066, 7.166], [6.01, 0.874, 8.156], [5.841, 3.932, 9.806], [5.057, 2.26, 5.814], [9.622, 5.495, 6.193], [9.825, 1.47, 10.835], [5.542, 2.555, 10.628], [3.342, 8.028, 7.441], [1.396, 0.926, 5.086], [5.08, 5.308, 6.382], [3.195, 9.078, 11.018], [1.384, 5.069, 13.039], [7.493, 1.018, 7.478], [2.772, 5.718, 13.502], [3.536, 5.069, 10.306], [1.676, 6.366, 5.981], [4.001, 2.62, 11.142], [6.758, 0.402, 15.152], [10.075, 2.511, 9.592], [4.261, 6.503, 5.584], [3.437, 9.597, 9.516], [2.156, 9.598, 20.283], [0.707, 5.04, 6.33], [8.537, 9.074, 10.759], [0.707, 1.94, 7.359], [2.107, 2.899, 9.489], [5.08, 1.998, 7.427], [4.482, 8.304, 11.57], [9.104, 4.728, 22.374], [5.773, 7.027, 19.999], [1.714, 4.003, 11.845], [3.852, 2.141, 23.48], [7.352, 2.142, 23.482], [1.007, 1.697, 18.917], [5.601, 6.09, 23.855], [2.086, 0.129, 18.503], [4.198, 6.761, 18.066], [4.032, 4.191, 18.359], [0.451, 9.39, 18.296], [10.435, 3.712, 16.04], [0.348, 8.864, 22.098], [9.105, 3.286, 23.904], [3.852, 8.863, 22.096], [3.622, 9.126, 17.993], [9.008, 4.585, 20.264], [3.856, 6.142, 21.896], [8.742, 7.908, 15.262], [4.137, 7.865, 15.264], [7.346, 8.862, 22.097], [9.097, 9.976, 22.382], [7.35, 6.144, 21.896], [9.098, 0.842, 23.854], [3.758, 1.368, 18.779], [0.347, 8.215, 19.878], [5.6, 9.98, 22.385], [7.357, 3.613, 22.088], [2.101, 3.283, 23.898], [0.157, 3.363, 19.716], [5.572, 9.527, 20.143], [4.534, 6.141, 14.233], [4.916, 3.953, 13.898], [0.352, 6.144, 21.895], [5.605, 4.73, 22.373], [5.601, 0.845, 23.861], [0.349, 7.387, 23.485], [2.238, 0.467, 16.416], [3.851, 7.388, 23.484], [0.386, 5.248, 18.662], [9.096, 8.532, 23.909], [6.954, 1.536, 18.934], [8.871, 5.464, 18.172], [6.438, 9.295, 15.544], [2.294, 5.471, 18.149], [0.35, 2.14, 23.478], [2.1, 6.088, 23.851], [3.854, 3.612, 22.086], [2.1, 0.841, 23.852], [0.348, 0.893, 21.895], [9.101, 9.479, 20.33], [7.476, 3.104, 19.966], [7.347, 7.387, 23.486], [1.846, 6.979, 16.861], [3.834, 2.981, 19.933], [2.1, 9.975, 22.38], [7.375, 8.229, 19.89], [4.045, 7.972, 19.923], [7.12, 6.817, 17.431], [7.11, 4.525, 18.526], [5.576, 3.673, 20.463], [7.7, 0.838, 16.372], [3.858, 0.893, 21.897], [2.1, 8.531, 23.907], [5.614, 5.319, 17.383], [9.114, 7.178, 19.316], [7.348, 0.893, 21.898], [0.352, 3.613, 22.084], [5.597, 8.534, 23.914], [2.104, 4.727, 22.373], [9.101, 6.09, 23.853], [5.603, 3.288, 23.899], [6.384, 3.919, 14.846], [9.205, 5.267, 16.194], [10.306, 1.676, 15.715], [9.509, 3.296, 17.905], [6.53, 5.663, 15.166], [0.443, 4.394, 14.158], [6.464, 2.426, 11.932], [0.451, 6.346, 12.524], [9.151, 0.73, 18.226], [3.648, 2.849, 15.684], [5.603, 0.25, 17.804], [1.738, 3.916, 16.785], [8.519, 6.314, 13.616], [5.94, 3.418, 16.453], [4.053, 5.262, 16.016], [7.565, 9.193, 18.037], [3.364, 7.792, 16.791], [9.202, 2.068, 20.216], [2.139, 4.074, 20.201], [1.126, 0.742, 15.12], [7.577, 8.259, 16.46], [2.147, 7.071, 19.666]]}, "structure_after_r2SCAN": {"cell_angstrom": [10.5, 10.5, 29.0], "elements": "O O Si O O O O O O Si Si O Si Si Si O O O Si O O O Si O O O Si Si O O Si O O O Si O Si O O Si O O O O O Si O Si O Si Si O O Si Si Si O O O O O Si O O O O Si Si O O O O Hf O O Hf Hf O O Hf O O O Hf O O O O O O O O O Hf O O O Hf Hf O O Hf O Hf O O Hf O Hf O Hf O O O Hf O Hf Hf O O O O O Hf Hf O Hf Hf Hf Hf O O O O O O Hf O O O O Hf O O Ge O O O O O O O La La La O La O O O Ge O O Ge Ge O", "tags": "0111101110000010111110111110000101101110001000100110001101101110110101012112212111112221121122221122211112222121211112222211211211111122112222221111111111111111111111", "positions_angstrom": [[4.499, 5.243, 7.911], [0.831, 10.168, 13.637], [7.787, 2.162, 12.792], [7.488, 0.712, 13.442], [6.138, 6.724, 12.705], [5.368, 9.921, 7.741], [9.806, 8.595, 11.57], [8.856, 0.223, 10.373], [0.059, 6.72, 9.807], [0.792, 3.009, 8.562], [7.914, 2.068, 6.287], [8.447, 5.785, 8.42], [2.76, 0.124, 5.547], [0.438, 2.083, 5.777], [8.904, 6.651, 9.679], [2.792, 8.955, 5.133], [2.04, 1.785, 13.592], [8.561, 8.235, 9.296], [0.479, 7.506, 11.155], [8.334, 6.251, 11.119], [3.016, 10.335, 12.001], [0.823, 3.657, 5.392], [5.974, 7.562, 11.325], [5.92, 1.254, 9.722], [7.068, 8.8, 11.271], [9.193, 2.224, 12.028], [1.687, 0.56, 12.513], [3.788, 9.513, 7.934], [1.086, 4.467, 7.843], [6.609, 2.054, 5.282], [2.963, 7.455, 5.964], [5.724, 6.64, 9.971], [4.731, 3.863, 5.657], [7.884, 3.358, 13.95], [4.962, 5.288, 9.467], [4.02, 1.155, 5.128], [2.851, 3.667, 10.629], [1.918, 8.176, 11.031], [5.318, 1.225, 14.994], [8.201, 5.135, 6.963], [9.337, 1.757, 5.534], [6.716, 5.608, 6.394], [0.791, 0.928, 11.228], [8.079, 3.522, 6.991], [2.84, 0.066, 7.166], [6.01, 0.874, 8.156], [5.872, 3.962, 9.746], [5.057, 2.26, 5.814], [9.622, 5.495, 6.193], [9.843, 1.48, 10.746], [5.583, 2.599, 10.587], [3.342, 8.028, 7.441], [1.396, 0.926, 5.086], [5.08, 5.308, 6.382], [3.252, 9.084, 11.0], [1.373, 5.114, 12.849], [7.493, 1.018, 7.478], [2.788, 5.682, 13.326], [3.564, 5.087, 10.276], [1.676, 6.366, 5.981], [4.043, 2.66, 11.116], [6.747, 0.471, 14.877], [10.059, 2.582, 9.561], [4.261, 6.503, 5.584], [3.489, 9.622, 9.511], [2.261, 9.862, 19.971], [0.707, 5.04, 6.33], [8.542, 9.142, 10.634], [0.707, 1.94, 7.359], [2.154, 2.864, 9.42], [5.08, 1.998, 7.427], [4.508, 8.261, 11.553], [9.214, 5.045, 22.053], [5.858, 7.258, 19.694], [1.668, 4.027, 11.673], [3.963, 2.458, 23.159], [7.463, 2.459, 23.161], [1.052, 1.936, 18.564], [5.712, 6.407, 23.534], [2.173, 0.387, 18.201], [4.324, 7.052, 17.708], [4.112, 4.535, 18.178], [0.55, 9.633, 17.987], [10.461, 3.856, 15.84], [0.459, 9.181, 21.777], [9.215, 3.603, 23.583], [3.962, 9.181, 21.774], [3.708, 9.397, 17.665], [9.114, 4.854, 19.949], [3.966, 6.459, 21.575], [8.788, 8.155, 15.05], [4.158, 7.998, 14.892], [7.457, 9.18, 21.776], [9.207, 10.293, 22.06], [7.46, 6.461, 21.575], [9.208, 1.159, 23.533], [3.81, 1.661, 18.461], [0.453, 8.476, 19.577], [5.71, 10.297, 22.063], [7.467, 3.93, 21.767], [2.212, 3.6, 23.577], [0.262, 3.595, 19.429], [5.674, 9.771, 19.84], [4.549, 6.213, 14.004], [5.001, 4.049, 13.682], [0.463, 6.461, 21.574], [5.715, 5.047, 22.052], [5.711, 1.162, 23.54], [0.459, 7.704, 23.163], [2.323, 0.67, 16.116], [3.961, 7.705, 23.163], [0.481, 5.454, 18.295], [9.206, 8.849, 23.588], [7.095, 1.756, 18.663], [8.945, 5.718, 17.899], [6.386, 9.408, 15.36], [2.38, 5.713, 17.75], [0.461, 2.458, 23.157], [2.21, 6.405, 23.53], [3.965, 3.929, 21.765], [2.211, 1.158, 23.53], [0.458, 1.21, 21.574], [9.21, 9.742, 20.025], [7.592, 3.337, 19.669], [7.457, 7.705, 23.164], [1.932, 7.258, 16.54], [3.92, 3.249, 19.659], [2.21, 10.292, 22.058], [7.461, 8.47, 19.642], [4.137, 8.209, 19.597], [7.212, 7.015, 17.176], [7.193, 4.743, 18.231], [5.69, 3.858, 20.183], [7.697, 0.965, 16.074], [3.968, 1.21, 21.576], [2.21, 8.848, 23.586], [5.684, 5.51, 17.12], [9.222, 7.439, 19.019], [7.458, 1.211, 21.577], [0.463, 3.93, 21.763], [5.708, 8.852, 23.592], [2.214, 5.044, 22.052], [9.211, 6.407, 23.532], [5.713, 3.605, 23.578], [6.411, 3.941, 14.711], [9.278, 5.466, 15.906], [10.327, 1.804, 15.554], [9.519, 3.517, 17.658], [6.56, 5.691, 15.047], [0.396, 4.449, 13.933], [6.584, 2.559, 11.83], [0.477, 6.427, 12.385], [9.233, 0.934, 17.953], [3.633, 2.956, 15.33], [5.687, 0.539, 17.549], [1.797, 4.079, 16.479], [8.619, 6.408, 13.576], [5.859, 3.488, 16.305], [4.051, 5.411, 15.793], [7.632, 9.418, 17.796], [3.46, 8.068, 16.458], [9.317, 2.318, 19.964], [2.21, 4.294, 19.933], [1.106, 0.859, 14.906], [7.618, 8.478, 16.247], [2.244, 7.317, 19.331]]}, "run_times": ["melt and quench of 2 cells with the learned potential PET-MAD, 64 runs (166 atoms): 2,904 to 7,029 s each on 4 vCPUs (AMD EPYC, Intel Xeon).", "r²SCAN relaxation, 128 runs (166 atoms): 100 to 1,535 s each on 16 vCPUs (AMD EPYC, Intel Xeon).", "HSE06 single point, 4 runs (166 atoms): 404 to 807 s each on 16 vCPUs (AMD EPYC, Intel Xeon)."]}